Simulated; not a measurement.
{"formula": "Na3Y3NpTe8", "space_group": "R-3m", "property": "refractive index and optical absorption", "method": {"name": "r²SCAN+rVV10 by independent particles, moved to HSE06's gap, without excitons, local fields, phonons or spin–orbit coupling", "program": "dft", "known_error": "We have no test on magnets, and in our tests on 54 other crystals with direct gaps over 1.2 eV, it missed the refractive index measured below the gap by 3% on average."}, "notes": ["In a magnet one shift for all transitions is crude, and those within an ion's own shell, which colour many such crystals, are missing. With Np, spin–orbit coupling could lower the edge by anything from almost nothing to about 1.2 eV, and no value from this spectrum is corrected for that. If p, d or f levels of Np and Te form a band edge, spin–orbit coupling mixes them, which can brighten a weak or forbidden transition, though not one that parity forbids. r²SCAN+rVV10 misplaces the f levels of Np, so the transitions from or to them are unreliable.", "Spin–orbit coupling, which is left out, splits a partly filled f shell, and may change the gap and this spectrum markedly.", "The onsets share the error of HSE06's gap. We have no test on such magnets, and in our tests on four magnetic dioxides of actinides HSE06 missed the measured gap by 0.3 eV on average.", "Coordinates of k are in the reciprocal axes of the conventional cell.", "The remaining notes are on the crystal's structure and ground state.", "A partly filled 5f shell has several states in r²SCAN, and a calculation can end in one that is up to 0.1 eV per atom above the lowest, with another gap and another ranking of the magnetic orders.", "The ground state's moments on neptunium are the spins alone, without the orbital moments that spin–orbit coupling brings. The real moments on neptunium, and their order, may be quite different, or they may vanish.", "With moments on an open 5f shell, the gap in r²SCAN+rVV10 was typically one to two thirds of HSE06's in our tests, both without spin–orbit coupling, which may narrow them.", "With spin–orbit coupling a gap in r²SCAN+rVV10 is usually too narrow, so it needn't be nearer the real one than the gap without.", "r²SCAN+rVV10 can choose the wrong magnetic order, or give one to a crystal that really has none."], "caution": "The crystal's structure or ground state is in some doubt; see the notes after the results.", "structure": {"cell": {"a": 8.777, "c": 22.244}, "sites": [["Na", "9d", 0.5, 0, 0.5], ["Y", "9e", 0.5, 0, 0], ["Np", "3a", 0, 0, 0], ["Te", "6c", 0, 0, 0.2544], ["Te", "18h", 0.1667, 0.8333, 0.0783]], "relaxed_in": "r²SCAN+rVV10", "starting_structure": "a calculated one from the Alexandria database"}, "values": {"refractive_index_at_long_wavelengths": 2.68, "electronic_permittivity": 7.17, "refractive_index_at_589_nm": 2.94, "refractive_index_at_589_nm_by_polarisation": {"across c": 3.05, "along c": 2.75}, "birefringence_at_long_wavelengths": 0.249, "birefringence_at_589_nm": 0.3, "abbe_number": null, "onset_of_direct_absorption_at_1_per_μm_eV": 1.79, "onset_above_band_gap_eV": 0.49, "onset_of_direct_absorption_at_10_per_μm_eV": 1.93, "direct_absorption_at_589_nm_per_μm": 11, "efficiency_of_an_ideal_solar_cell_0.5_μm_thick_by_direct_absorption_percent": 19.3}, "ground_state": {"method": "r²SCAN+rVV10", "program": "dft", "energy_above_hull_meV_per_atom": 41, "magnetic_order": "ferromagnetic", "kind_of_order_is_decided_in_this_method": false}, "notes_on_the_results": {"notes": ["Every transition is moved up by 0.46 eV, which makes the least direct gap 1.56 eV, as in HSE06. The band gap in HSE06 is 1.30 eV, and without a phonon or the flip of a spin nothing is absorbed between the two.", "The transition across r²SCAN+rVV10's least direct gap, at the zone-boundary point k = (0, 0, 1.5), is forbidden or nearly so: its Kane energy 2|p|²/m is under 0.01 eV. The first transition at that point whose mean Kane energy is 1 eV or more lies 1.27 eV higher.", "The polarisations' onsets lie close together: their spread, from where one reaches 1 per μm to where all do, is 0.05 eV.", "Up to 9 eV, the mean ε₂, smoothed by 0.1 eV, has peaks of 3.1 at 2.0 eV, 11 at 3.4 eV and 9.4 at 5.6 eV.", "Light of 589 nm lies above the direct gap, so the index there is the real part of a complex one, which we haven't tested and which can change fast with the wavelength. The mean index doesn't rise from 656 nm to 486, where it is 3.40 and 3.05, so it has no Abbe number.", "Sunlight (AM1.5G) offers 35.8 mA/cm² above the band gap of 1.30 eV, of which a film 500 nm thick on a mirror, with no reflection at its front, absorbs 21.2 by direct transitions. With only the radiative loss of a perfect absorber with that gap, a film's efficiency would be 19.3%.", "The remaining notes are on the crystal's structure and ground state.", "The magnetic order is undecided, since the states that were compared may fill their orbitals differently."]}, "run_times": {"this_property": ["HSE06 single point with band energies, 2 runs (15 atoms, 16 k-points, bands at 3 k-points, spin-polarised): 4.9 to 5.7 min each on 16 vCPUs (Intel Xeon).", "PBEsol+U single point, 2 runs (15 atoms, 9 k-points, spin-polarised): 13 s to 1.8 min each on 4 vCPUs (Intel Xeon).", "PBEsol+U search for the lowest filling of the orbitals (15 atoms, 9 k-points, spin-polarised, light settings): 18 s on 4 vCPUs (Intel Xeon).", "r²SCAN+rVV10 single point with independent-particle optics, 2 runs (15 atoms, 108 k-points, spin-polarised): 74 s (1 k-point for the optics, 52 empty bands) and 30 min (113 empty bands, k·p interpolation between the k-points) on 16 vCPUs (Intel Xeon).", "Together these used 11 vCPU-hours."]}}